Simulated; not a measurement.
{"formula": "CaCu4Ga", "space_group": "P-6m2", "property": "orbital make-up of the electronic states", "method": {"name": "r²SCAN, with Löwdin's projections of the states", "program": "our DFT code", "known_error": "In our tests on 61 crystals, our DFT code and VASP agreed within 0.05 eV on a centre and 1 point on a share nine times in ten, but another choice of orbitals often changes a share by 10 to 60% of itself, and typically moves a centre by 0.1 eV, or by 0.3 for an early metal's d and 0.7 for a metal's p."}, "notes": ["Our DFT code projects the states on free atoms' orbitals, made orthogonal by Löwdin's method, and our own script averages over energy, so counts and shares are approximate.", "A shell's centre is the mean energy of the middle 80% of its filled states, over all its element's atoms, and its marks are the means around their 10% and 90% points. Its count includes its share of the bonds, so a formally empty shell has one too.", "Energies are from the Fermi level, and states are counted down to −12 eV, or −17 for Ga 4s and Ga 4p. A shell may have gaps between its marks, so its centre is a mean and needn't be a level. Weight in a distant band can pull a mark far out, and the centre too.", "Densities of states are of both spins, and are converged to about 5%, except beside narrow peaks and in dips. Those at the Fermi level are averaged over about 0.1 eV, so beside a steep edge they take in its tail.", "The rest of the states lies in shells that aren't named, such as most elements' outer s, or in no orbital, as between the atoms. Most metals' empty p shells aren't projected on, so their neighbours' counts and shares take in part of that weight.", "The empty d shell of Ca is projected on for the shares, and not for the counts.", "The d shell of Ca is wide enough to take in part of the neighbours' states, so its weight at the Fermi level can be too high."], "values": {"filled_shells": {"Cu 3d": {"electrons_per_atom": 9.8, "centre_eV": -3.17, "lower_mark_eV": -4.3, "upper_mark_eV": -2.2}, "Ga 4s": {"electrons_per_atom": 1.5, "centre_eV": -6.76, "lower_mark_eV": -8.9, "upper_mark_eV": -1.6}, "Ga 4p": {"electrons_per_atom": 3.1, "centre_eV": -3.0, "lower_mark_eV": -6.0, "upper_mark_eV": -0.5}}, "states_at_the_fermi_level_per_eV_per_atom": 0.34, "mean_states_per_eV_per_atom_in_ranges_from_the_fermi_level": {"−1.5 to 0 eV": 0.38, "−0.3 to 0 eV": 0.33, "0 to 0.3 eV": 0.34, "0 to 1.5 eV": 0.38}, "shares_at_the_fermi_level_percent": {"Ga 4p": 27, "Cu 3d": 20, "Ca 3d": 13, "Ga 4s": 4, "the rest": 37}, "states_at_the_fermi_level_per_eV_per_atom_of_its_element": {"Ca 3d": 0.26, "Cu 3d": 0.1, "Ga 4s": 0.072, "Ga 4p": 0.55}}, "structure": {"cell": {"a": 5.149, "c": 4.001}, "sites": [["Ca", "1a", 0, 0, 0], ["Cu", "1c", "1/3", "2/3", 0], ["Cu", "3k", 0.4982, 0.5018, 0.5], ["Ga", "1e", "2/3", "1/3", 0]], "relaxed_in": "r²SCAN", "starting_structure": "a calculated one, made by putting other elements into a structure from the Materials Project or the Crystallography Open Database and relaxing it with the learned potential PET-OMat"}, "ground_state": {"method": "r²SCAN", "program": "our DFT code", "energy_above_hull_meV_per_atom": 0, "magnetic_order": "none"}, "notes_on_the_results": {"notes": ["Within 1.5 eV of the Fermi level the density of states, per eV and atom and averaged over about 0.1 eV, is highest (0.55) at −0.70 eV. Within 1.5 eV of the Fermi level it is lowest (0.31) at −0.30 eV."]}, "run_times": {"this_property": ["Our DFT code, r²SCAN single point with density of states, 2 runs (6 atoms, 576 k-points, 3,600-point k-mesh for the density of states): 50 to 52 s each on 4 vCPUs (AMD EPYC).", "Of these, the runs added for the analysis of the shells (methods run: r²SCAN) used 3.5 vCPU-minutes.", "Of these, the runs added for the analysis of the Fermi level (methods run: r²SCAN) used 3.3 vCPU-minutes.", "A calculation may also rest on runs that weren't added for it."]}}